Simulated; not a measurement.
{"formula": "SrNb2O4", "space_group": "Pbcm", "property": "elastic stiffness", "method": {"name": "r²SCAN, from the stresses under strains of about 1% with the atoms relaxed, at 0 K", "program": "dft", "known_error": "In our tests of r²SCAN on semiconductors and insulators without moments, the bulk modulus was typically 6% from the measured one (167 crystals), and the shear modulus 4%, mostly too high (57)."}, "notes": ["The constants are the independent ones, in Voigt's notation, with x along a and y in the plane of a and b.", "The first three moduli are a polycrystal's, as Hill's means of Reuss's and Voigt's bounds, and they give the sound speeds and the Debye temperature. The hydrostatic bulk modulus is a single crystal's, in the limit of zero pressure. The minimum conductivity is Cahill's estimate of what vibrations alone would carry in the same solid fully disordered, at high temperature, and isn't the crystal's.", "An elastically stable crystal can still have unstable vibrations.", "The remaining notes are on the crystal's structure and ground state.", "The gap in r²SCAN is typically 20 to 30% too narrow, by our tests."], "caution": "Some of these results are doubtful; see the notes after them.", "structure": {"cell": {"a": 5.092, "b": 12.537, "c": 5.879}, "sites": [["Sr", "4d", 0.1987, 0.0036, 0.25], ["Nb", "4c", 0.3454, 0.25, 0], ["Nb", "4d", 0.1572, 0.7472, 0.25], ["O", "4d", 0.4876, 0.6461, 0.25], ["O", "4d", 0.4886, 0.8507, 0.25], ["O", "8e", 0.0093, 0.1445, 0.5044]], "relaxed_in": "r²SCAN", "starting_structure": "a calculated one from the Materials Project"}, "values": {"bulk_modulus_GPa": 160, "shear_modulus_GPa": 80.4, "young_modulus_GPa": 207, "poisson_ratio": 0.29, "elastically_stable": true, "elastic_constants_GPa": {"C11": 352, "C12": 59.8, "C13": 115, "C22": 302, "C23": 53.9, "C33": 346, "C44": 29.9, "C55": 121, "C66": 59.6}, "density_g_per_cm3": 5.97, "hydrostatic_bulk_modulus_GPa": 159, "bulk_modulus_bounds_GPa": [159, 162], "shear_modulus_bounds_GPa": [67.3, 93.4], "universal_anisotropy_index": 2.0, "bulk_over_shear_modulus": 2.0, "young_moduli_along_x_y_z_GPa": [307, 288, 305], "linear_compressibilities_along_x_y_z_per_TPa": [1.78, 2.62, 1.89], "longitudinal_sound_speed_km_per_s": 6.69, "transverse_sound_speed_km_per_s": 3.67, "mean_sound_speed_km_per_s": 4.09, "debye_temperature_K": 513, "minimum_lattice_thermal_conductivity_W_per_m_K": 1.4}, "ground_state": {"method": "r²SCAN", "program": "dft", "energy_above_hull_meV_per_atom": 0, "magnetic_order": "none"}, "notes_on_the_results": {"notes": ["The crystal is so anisotropic that its polycrystal's shear modulus, and what follows from that, is only a rough guide."]}, "run_times": {"this_property": ["r²SCAN relaxation in a fixed cell for the elastic constants, 7 runs (28 atoms, 48 k-points): from 47 s to 2.3 min (both of those: 4 steps) on 4 vCPUs, summing to 11 min."]}}